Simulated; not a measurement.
{"formula": "LiNiInF6", "space_group": "P4_2nm", "property": "a calculation that gave no result", "of": {"calculation": "magnetocrystalline anisotropy", "settings": {"functional": "r2SCAN", "self-consistent": false}}, "method": {"name": "magnetocrystalline anisotropy, for the crystal as relaxed in r²SCAN+U (U = 2.4 eV on Ni)", "program": "dft"}, "notes": ["The remaining notes are on the crystal's structure and ground state.", "In our tests on five chlorides and bromides, the gap in r²SCAN with a U was up to 1.5 eV too narrow. We have tested no fluoride, whose gap may be several eV too narrow.", "r²SCAN+U can choose the wrong magnetic order, or give one to a crystal that really has none."], "structure": {"cell": {"a": 4.749, "c": 9.387}, "sites": [["Li", "2a", 0, 0, 0], ["Ni", "2a", 0, 0, 0.3312], ["In", "2a", 0, 0, 0.6658], ["F", "4c", 0.1908, 0.1908, 0.1667], ["F", "4c", 0.1976, 0.1976, 0.4938], ["F", "4c", 0.2018, 0.2018, 0.8339]], "relaxed_in": "r²SCAN+U (U = 2.4 eV on Ni)", "starting_structure": "a calculated one from the Alexandria database"}, "ground_state": {"method": "r²SCAN+U", "program": "dft", "energy_above_hull_meV_per_atom": 8, "magnetic_order": "antiferromagnetic"}, "notes_on_the_results": {"notes": ["The anisotropy is not settled, since the spins' response to spin–orbit coupling comes out unstable. An unstable response may be the method's fault, or the calculated collinear order may be no minimum."]}, "run_times": {"this_calculation": ["r²SCAN single point with force-theorem magnetic anisotropy, stopped by an error, 3 runs (36 atoms, 45 k-points, spin-polarised): 2.1 to 3.0 min each on 16 vCPUs, summing to 7.5 min."]}}